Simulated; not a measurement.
{"formula": "Rb2SiF6", "space_group": "Fm-3m", "property": "electronic permittivity and Born charges", "method": {"name": "HSE06 perturbation theory, with the ions held, on the structure from r²SCAN", "program": "dft", "known_error": "In our tests of HSE06 on 19 crystals without moments, the electronic permittivity was typically 2% from the measured one, and at worst 35% too low."}, "notes": ["The indices and the reflectance, at normal incidence, hold well below the gap and above the vibrations, and the polarisability is by Clausius and Mossotti's relation.", "Tensors have x along a and y in the plane of a and b, and a Born tensor is that of the atom at its site's listed position, with a row for each direction of the field.", "The structure's stability wasn't tested in HSE06.", "The remaining notes are on the crystal's structure and ground state.", "The gap of a halide in r²SCAN is typically 25 to 35% too narrow, by our tests."], "values": {"electronic_permittivity": 1.86, "refractive_index": 1.36, "principal_refractive_indices": [1.364, 1.364, 1.364], "birefringence": 0.0, "reflectance_below_the_gap": 0.024, "electronic_polarisability_Å3_per_formula_unit": 7.9, "electronic_permittivity_tensor": [[1.86, 0, 0], [0, 1.86, 0], [0, 0, 1.86]], "born_charges_e": [{"site": "Rb", "mean": 1.22}, {"site": "Si", "mean": 3.22}, {"site": "F", "mean": -0.95, "tensor": [[-1.17, 0, 0], [0, -0.83, 0], [0, 0, -0.83]]}]}, "measured": ["Measured: refractive index 1.3534 (at 589 nm)."], "structure": {"cell": {"a": 8.406}, "sites": [["Rb", "8c", 0.25, 0.25, 0.25], ["Si", "4a", 0, 0, 0], ["F", "24e", 0.202, 0, 0]], "relaxed_in": "r²SCAN", "starting_structure": "a calculated one from the Materials Project"}, "ground_state": {"method": "r²SCAN", "program": "dft", "energy_above_hull_meV_per_atom": 0, "magnetic_order": "none"}, "run_times": {"this_property": ["HSE06 single point (9 atoms, 16 k-points): 5 s on 16 vCPUs (AMD EPYC).", "HSE06 DFPT permittivity and Born charges with their ground state (9 atoms, 16 k-points, further k-points of its own for the field's response): 18 s on 16 vCPUs (AMD EPYC).", "Together these used 6.1 vCPU-minutes."]}}